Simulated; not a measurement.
{"formula": "Ti(PO4)F", "space_group": "C2/c", "property": "Seebeck coefficient against doping and temperature", "of": {"carriers": "electrons"}, "method": {"name": "Boltzmann equation at a constant relaxation time, on r²SCAN's bands with spin–orbit coupling", "program": "The DFT code and BoltzTraP2 26.3.1", "known_error": "In our only tests with gaps over 1 eV in r²SCAN, on three oxides and TiCoSb, whose gaps reach 2.2 eV, it fell short of all 14 measured coefficients, typically by a third."}, "notes": ["BoltzTraP2 interpolated the bands from 311 k-points that symmetry leaves distinct, and misses further points near the edges by about 2 meV.", "Each mass is that of one parabolic band with as many electrons and the same conductivity or Seebeck coefficient.", "The values without an axis are for grains of all orientations side by side. In so low a symmetry the axes are the conductivity's principal ones, which are found anew at each doping and temperature.", "While one sign of carrier conducts, the coefficient depends on how the relaxation time changes with energy, and not on its length. The second set of values has scattering in proportion to the density of states, which in doped crystals missed measurements by more, nearly always falling short, and sometimes had the wrong sign.", "Doping only moves the Fermi level in the static crystal's bands, which is crude at 10²¹ per cm³. Phonon drag and polarons are left out, and whether the crystal can be so doped or so heated isn't calculated.", "The remaining notes are on the crystal's structure and ground state.", "In a wide-gap oxide of Ti, V, Nb, Ta, Mo or W, the gap in r²SCAN is typically 0 to 15% below the measured edge of absorption, by our tests."], "caution": "Some of these results are doubtful; see the notes after them.", "values": {"net_doping_per_cm3": [1e+18, 1e+19, 1e+20, 1e+21], "seebeck_coefficient_microvolt_per_K": {"300 K": [-685, -488, -293, -122], "600 K": [-774, -575, -378, -186], "900 K": [-824, -626, -428, -233]}, "seebeck_coefficient_with_scattering_by_density_of_states_microvolt_per_K": {"300 K": [-612, -415, -223, -72], "600 K": [-715, -517, -320, -134], "900 K": [-773, -575, -377, -183]}, "seebeck_coefficient_by_axis_microvolt_per_K": {"best conducting": {"300 K": [-686, -488, -294, -134], "600 K": [-786, -588, -391, -199], "900 K": [-832, -633, -435, -239]}, "second": {"300 K": [-696, -498, -302, -115], "600 K": [-759, -560, -362, -166], "900 K": [-804, -606, -408, -211]}, "third": {"300 K": [-626, -428, -231, -65], "600 K": [-767, -570, -375, -212], "900 K": [-882, -683, -487, -304]}}, "conductivity_over_relaxation_time_1e18_per_ohm_m_s": {"300 K": [0.0098, 0.098, 0.95, 8.0], "600 K": [0.0066, 0.066, 0.65, 5.8], "900 K": [0.0043, 0.043, 0.43, 3.9]}, "conductivity_over_relaxation_time_by_axis_1e18_per_ohm_m_s": {"best conducting": {"300 K": [0.014, 0.14, 1.4, 12], "600 K": [0.01, 0.1, 1.0, 9.5], "900 K": [0.0071, 0.071, 0.71, 6.6]}, "second": {"300 K": [0.013, 0.13, 1.2, 11], "600 K": [0.0083, 0.083, 0.81, 7.0], "900 K": [0.005, 0.05, 0.49, 4.4]}, "third": {"300 K": [0.0023, 0.023, 0.21, 1.0], "600 K": [0.0011, 0.011, 0.11, 0.86], "900 K": [0.00083, 0.0082, 0.082, 0.77]}}, "fermi_level_above_the_conduction_band_bottom_eV": {"300 K": [-0.14, -0.08, -0.02, 0.06], "600 K": [-0.35, -0.23, -0.11, 0.02], "900 K": [-0.59, -0.42, -0.24, -0.05]}, "conductivity_mass_in_electron_masses": {"300 K": [2.9, 2.9, 3.0, 3.5], "600 K": [4.3, 4.3, 4.3, 4.9], "900 K": [6.5, 6.5, 6.6, 7.2]}, "seebeck_mass_in_electron_masses": {"300 K": [4.4, 4.4, 4.5, 4.6], "600 K": [4.4, 4.4, 4.4, 4.3], "900 K": [4.3, 4.3, 4.3, 4.2]}, "highest_power_factor_over_relaxation_time_1e10_W_per_m_K2_s": {"300 K": 13, "600 K": 20, "900 K": 21}, "doping_at_that_power_factor_per_cm3": {"300 K": 6e+20, "600 K": 1e+21, "900 K": 1e+21}, "seebeck_coefficient_at_that_power_factor_microvolt_per_K": {"300 K": -153, "600 K": -186, "900 K": -233}, "gap_of_these_bands_eV": 3.02}, "structure": {"cell": {"a": 7.334, "b": 7.122, "c": 7.317, "beta": 118.73}, "sites": [["Ti", "4c", 0.25, 0.25, 0], ["P", "4e", 0, 0.1286, 0.25], ["O", "8f", 0.1034, 0.2539, 0.1567], ["O", "8f", 0.1644, 0.0027, 0.4199], ["F", "4e", 0, 0.6684, 0.25]], "relaxed_in": "r²SCAN", "starting_structure": "a calculated one from the Materials Project"}, "ground_state": {"method": "r²SCAN", "program": "dft", "energy_above_hull_meV_per_atom": 0, "magnetic_order": "none"}, "notes_on_the_results": {"notes": ["The bands have a gap of 3.02 eV, against a gap of 3.02 eV without spin–orbit coupling.", "Within 0.3 eV of their bottom, the conduction bands have minima at the zone-boundary point k = (0.5, 0.5, −0.5) (one valley), at the zone-boundary point k = (0.5, 0.5, −0.5) (one valley), at Γ (one valley, 0.22 eV higher), at the zone-boundary point k = (0, 1, 0) (one valley, 0.24 eV higher) and further off at other points. Here k is in the reciprocal axes of the conventional cell. Valleys with a barrier of under 15 meV between them count as one.", "The highest power factor is sought among the dopings of 10¹⁷ to 10²¹ per cm³ that give the coefficient the carriers' own sign, and leave the Fermi level within 0.5 eV of the gap. At 600 and 900 K it is still rising at one of those limits.", "The remaining notes are on the crystal's structure and ground state.", "The crystal's relaxation began in space group P-1 with 14 atoms in the primitive cell, and ended within 0.03 Å of the higher symmetry of space group C2/c."]}, "run_times": {"this_property": ["r²SCAN+SOC single point with band energies, 2 runs (14 atoms, 72 k-points): 29 s (bands at 122 k-points) and 50 s (bands at 229 k-points) on 16 vCPUs (Intel Xeon).", "BoltzTraP2, band interpolation and Boltzmann transport (14 atoms, 12 bands, 311 irreducible k-points): 5 s on 4 vCPUs (AMD EPYC).", "BoltzTraP2, band interpolation and search for valleys (14 atoms, 12 bands, 311 irreducible k-points): 2 s on 4 vCPUs (AMD EPYC).", "Together these used 22 vCPU-minutes."]}}